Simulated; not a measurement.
{"series": "Core levels after adsorption of the compounds MBr4 on α-cristobalite SiO₂(101) with 4.9 single silanols per nm²", "what_changes": "the central atom M", "about": "These values are gathered from the members' own records, and the series may have further members that aren't given here. A pair of members is compared in the methods that have both. The methods disagree on it if two put it in opposite orders, each by more than any stated margin, and it's otherwise too close to tell if one is within that margin. Signs are counted likewise. A percentage is null where the mean size is within the margin. Agreement between methods doesn't show that they're right.", "quantities": [{"quantity": "shift of the named atom's line from the free molecule's, in eV", "methods_and_checks": ["Plane-wave PAW DFT in VASP 6.6.1, as the difference of total energies with and without a core hole, corrected on a surface for the hole's periodic images. Each functional takes the same structure, which r²SCAN+rVV10 in our DFT code relaxed, mostly from a learned potential's proposal. Each element's binding energies are tied to one measured line, so the functionals' agreement on their size shows little, and it's their changes between members that test them. The runs have a frozen core, and on our test molecules r²SCAN's 2p shifts of Al, Si, P and S were on average 6 to 7% larger than all-electron PySCF's, by up to 0.6 eV, and some metals' were off by as large a share or more. A small shift whose initial- and final-state parts nearly cancel can be off by a larger one. A member with unlike atoms of an element gives the sort that its note names. Unless the quantity names an element, that atom can be of another element from one member to the next, as the one that binds comes first. Outside metals each face has its own zero, its vacuum level, so a change of binding energy between faces includes that of their potentials, and spectra wouldn't show it as it stands. Members can differ in their site and coverage, and their own records have the known errors."], "members": [{"member": "TiBr4", "note": "2p3/2 of Ti in TiBr4, bonded to 4 Br, and to O of the surface; counted from free TiBr4's Ti bonded to 4 Br; its sort is unchecked against measurements", "r²SCAN": -0.61, "HSE06": -0.57, "PBEsol": -0.65}, {"member": "ZrBr4", "note": "3d5/2 of Zr in ZrBr4, bonded to 4 Br, and to 2 O of the surface; counted from free ZrBr4's Zr bonded to 4 Br; its sort is unchecked against measurements", "r²SCAN": -0.51, "HSE06": -0.48, "PBEsol": -0.57}, {"member": "HfBr4", "note": "4f7/2 of Hf in HfBr4, bonded to 4 Br, and to 2 O of the surface; counted from free HfBr4's Hf bonded to 4 Br; its sort is unchecked against measurements", "r²SCAN": -0.76, "HSE06": -0.73, "PBEsol": -0.82}], "agreement": {"margin": 0.1, "all methods": {"on_each_member's_sign": {"agree": 3, "disagree": 0}, "on_each_pair's_order": {"agree": 2, "disagree": 0, "too_close_to_tell": 1}}, "HSE06 against r²SCAN": {"on_each_member's_sign": {"agree": 3, "disagree": 0}, "on_each_pair's_order": {"agree": 2, "disagree": 0, "too_close_to_tell": 1}, "mean_difference": 0.0333, "mean_absolute_difference_as_percent_of_the_mean_size": 5.3, "mean_absolute_difference_in_changes_between_members_as_percent_of_their_mean_size": 4.0}, "PBEsol against r²SCAN": {"on_each_member's_sign": {"agree": 3, "disagree": 0}, "on_each_pair's_order": {"agree": 2, "disagree": 0, "too_close_to_tell": 1}, "mean_difference": -0.0533, "mean_absolute_difference_as_percent_of_the_mean_size": 8.5, "mean_absolute_difference_in_changes_between_members_as_percent_of_their_mean_size": 8.0}}}, {"quantity": "Br 3d5/2 binding energy from the clean face's vacuum level, in eV", "methods_and_checks": ["Plane-wave PAW DFT in VASP 6.6.1, as the difference of total energies with and without a core hole, corrected on a surface for the hole's periodic images. Each functional takes the same structure, which r²SCAN+rVV10 in our DFT code relaxed, mostly from a learned potential's proposal. Each element's binding energies are tied to one measured line, so the functionals' agreement on their size shows little, and it's their changes between members that test them. The runs have a frozen core, and on our test molecules r²SCAN's 2p shifts of Al, Si, P and S were on average 6 to 7% larger than all-electron PySCF's, by up to 0.6 eV, and some metals' were off by as large a share or more. A small shift whose initial- and final-state parts nearly cancel can be off by a larger one. A member with unlike atoms of an element gives the sort that its note names. Unless the quantity names an element, that atom can be of another element from one member to the next, as the one that binds comes first. Outside metals each face has its own zero, its vacuum level, so a change of binding energy between faces includes that of their potentials, and spectra wouldn't show it as it stands. Members can differ in their site and coverage, and their own records have the known errors."], "members": [{"member": "TiBr4", "note": "3d5/2 of Br in TiBr4, bonded to Ti; its sort is unchecked against measurements", "r²SCAN": 74.92, "HSE06": 74.95, "PBEsol": 74.91}, {"member": "ZrBr4", "note": "3d5/2 of Br in ZrBr4, bonded to Zr; its sort is unchecked against measurements", "r²SCAN": 74.63, "HSE06": 74.64, "PBEsol": 74.63}, {"member": "HfBr4", "note": "3d5/2 of Br in HfBr4, bonded to Hf; its sort is unchecked against measurements", "r²SCAN": 74.51, "HSE06": 74.53, "PBEsol": 74.54}], "agreement": {"margin": 0.1, "all methods": {"on_each_member's_sign": {"agree": 3, "disagree": 0}, "on_each_pair's_order": {"agree": 2, "disagree": 0, "too_close_to_tell": 1}}, "HSE06 against r²SCAN": {"on_each_member's_sign": {"agree": 3, "disagree": 0}, "on_each_pair's_order": {"agree": 3, "disagree": 0}, "mean_difference": 0.02, "mean_absolute_difference_as_percent_of_the_mean_size": 0.0, "mean_absolute_difference_in_changes_between_members_as_percent_of_their_mean_size": 4.9}, "PBEsol against r²SCAN": {"on_each_member's_sign": {"agree": 3, "disagree": 0}, "on_each_pair's_order": {"agree": 2, "disagree": 0, "too_close_to_tell": 1}, "mean_difference": 0.00667, "mean_absolute_difference_as_percent_of_the_mean_size": 0.0, "mean_absolute_difference_in_changes_between_members_as_percent_of_their_mean_size": 9.8}}}, {"quantity": "shift from the substrate's own line, of a surface atom that the species has changed, in eV", "methods_and_checks": ["Plane-wave PAW DFT in VASP 6.6.1, as the difference of total energies with and without a core hole, corrected on a surface for the hole's periodic images. Each functional takes the same structure, which r²SCAN+rVV10 in our DFT code relaxed, mostly from a learned potential's proposal. Each element's binding energies are tied to one measured line, so the functionals' agreement on their size shows little, and it's their changes between members that test them. The runs have a frozen core, and on our test molecules r²SCAN's 2p shifts of Al, Si, P and S were on average 6 to 7% larger than all-electron PySCF's, by up to 0.6 eV, and some metals' were off by as large a share or more. A small shift whose initial- and final-state parts nearly cancel can be off by a larger one. A member with unlike atoms of an element gives the sort that its note names. Unless the quantity names an element, that atom can be of another element from one member to the next, as the one that binds comes first. Outside metals each face has its own zero, its vacuum level, so a change of binding energy between faces includes that of their potentials, and spectra wouldn't show it as it stands. Members can differ in their site and coverage, and their own records have the known errors."], "members": [{"member": "TiBr4", "note": "1s of surface O bonded to H and Si, and to Ti of the species; its sort is unchecked against measurements", "r²SCAN": 0.94, "HSE06": 0.99, "PBEsol": 0.86}, {"member": "ZrBr4", "note": "1s of surface O bonded to H and Si, and to Zr of the species; its sort is unchecked against measurements", "r²SCAN": 1.86, "HSE06": 1.89, "PBEsol": 1.76}, {"member": "HfBr4", "note": "1s of surface O bonded to H and Si, and to Hf of the species; the mean of 1 at 1.04 and 1 at 1.38 in r²SCAN; its sort is unchecked against measurements", "r²SCAN": 1.21, "HSE06": 1.23, "PBEsol": 1.1}], "agreement": {"margin": 0.1, "all methods": {"on_each_member's_sign": {"agree": 3, "disagree": 0}, "on_each_pair's_order": {"agree": 3, "disagree": 0}}, "HSE06 against r²SCAN": {"on_each_member's_sign": {"agree": 3, "disagree": 0}, "on_each_pair's_order": {"agree": 3, "disagree": 0}, "mean_difference": 0.0333, "mean_absolute_difference_as_percent_of_the_mean_size": 2.5, "mean_absolute_difference_in_changes_between_members_as_percent_of_their_mean_size": 3.3}, "PBEsol against r²SCAN": {"on_each_member's_sign": {"agree": 3, "disagree": 0}, "on_each_pair's_order": {"agree": 3, "disagree": 0}, "mean_difference": -0.0967, "mean_absolute_difference_as_percent_of_the_mean_size": 7.2, "mean_absolute_difference_in_changes_between_members_as_percent_of_their_mean_size": 3.3}}}]}